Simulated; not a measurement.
{"formula": "CsAuI3", "space_group": "I4/mmm", "property": "relaxed structure and ground state", "method": {"name": "vdW-DF3-opt2", "program": "VASP 6.6.1", "in_general": "The crystal is relaxed with density functional theory in VASP, a plane-wave PAW code, using vdW-DF3-opt2, a nonlocal van der Waals functional, with spin. DFT starts from a learned potential's guess (PET-MAD or PET-OMat) where that lies near the starting structure, and from the starting structure too where the guess goes far. A few collinear magnetic orders are tried wherever a moment survives, and the relaxation keeps the starting symmetry unless such an order lowers it. All this is at 0 K, for perfectly ordered crystals, without zero-point energy, spin–orbit coupling or a Hubbard U. VASP gives the energies, forces and stresses, and our own optimiser moves the atoms and the cell, with the stress corrected for the finite cutoff.", "caveats": ["Spin–orbit coupling, which is left out, may narrow or close this gap. In our tests on 207 iodides, pooled over methods from PBE and r²SCAN to hybrids and G₀W₀, it took 0.2 eV off the gap in the median, and up to 0.5."]}, "values": {"volume_Å3_per_atom": 40.05, "density_g_per_cm3": 5.89, "formation_energy_eV_per_atom": -0.724, "band_gap_eV": 0.34, "least_direct_gap_eV": 0.38, "magnetic_order": "none"}, "structure": {"cell": {"a": 8.196, "c": 11.924}, "sites": [["Cs", "4d", 0, 0.5, 0.25], ["Au", "2a", 0, 0, 0], ["Au", "2b", 0, 0, 0.5], ["I", "4e", 0, 0, 0.2213], ["I", "8h", 0.2667, 0.2667, 0]], "relaxed_in": "vdW-DF3-opt2", "starting_structure": "a measured one from the Crystallography Open Database", "before_relaxation": {"space_group": "I4/mmm", "cell": {"a": 8.284, "c": 12.092}, "sites": [["Cs", "4d", 0, 0.5, 0.25], ["Au", "2a", 0, 0, 0], ["Au", "2b", 0, 0, 0.5], ["I", "4e", 0, 0, 0.2139], ["I", "8h", 0.2742, 0.2742, 0]]}}, "measured": ["Measured at 297 K: a = 8.284 Å and c = 12.092 Å (Matsushita et al., Acta Crystallographica C, 1997; COD 2006239). The relaxed volume is 3.5% smaller. In the measured cell, the relaxed fractional coordinates put every atom within 0.09 Å of its measured place."], "notes_on_the_results": {"notes": ["Relaxed CsAuI₃: space group I4/mmm, 10 atoms in the primitive cell, 40.05 Å³ per atom, 5.89 g/cm³", "Neighbours: Cs has 12 I (4 at 4.11 and 8 at 4.16 Å) [CsI₁₂ cuboctahedron]. Au1 has 6 I (2 at 2.64 and 4 at 3.09 Å, the nearest two 180° apart). Au2 has 6 I (4 at 2.70 and 2 at 3.32 Å) [AuI₄ square]. I1 has 2 Au at 2.64 and 3.32 Å (180° apart) and 4 Cs at 4.11 Å. I2 has 2 Au at 2.70 and 3.09 Å (180° apart) and 4 Cs at 4.16 Å.", "Formation energy: −0.724 eV per atom, from bcc Cs (space group Im-3m), fcc Au (space group Fm-3m) and solid I₂ (space group Cmce).", "Magnetism: no moments survive from a start with parallel spins.", "Band gap (vdW-DF3-opt2): 0.34 eV, indirect, from a point near k = (0.42, 0, 0.02) to a point near k = (0.49, 0, 0.01). At their nearest, the two edges' k-points lie 0.06 Å⁻¹ apart. The least direct gap is 0.38 eV, at a point near k = (0.45, 0, 0.02). Spin–orbit coupling, which is left out, may narrow or close this gap. In our tests on 207 iodides, pooled over methods from PBE and r²SCAN to hybrids and G₀W₀, it took 0.2 eV off the gap in the median, and up to 0.5. Here k is in the reciprocal axes of the conventional cell."]}, "run_times": {"this_calculation": ["VASP, vdW-DF3-opt2 single point, 2 runs (10 atoms): 51 s (16 k-points, spin-polarised, light settings) and 82 s (4×4×4 k-mesh) on 16 vCPUs.", "The learned potential PET-OMat, finite-difference Hessian to precondition DFT's relaxation, 2 runs (10 atoms): 8 to 9 s each on 4 vCPUs (Intel Xeon).", "VASP, vdW-DF3-opt2 relaxation, 2 runs (10 atoms): 3.7 min (3×3×3 k-mesh, 4 steps) and 4.4 min (75 k-points, 3 steps) on 16 vCPUs (Intel Xeon).", "VASP, vdW-DF3-opt2 single point with band energies (10 atoms, 75 k-points, bands at 158 k-points): 7.1 min on 16 vCPUs (Intel Xeon).", "Together these used 4.7 vCPU-hours."]}}